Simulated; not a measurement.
{"formula": "PbHfO3", "space_group": "Pbam", "property": "spin–orbit splittings at the band edges", "method": {"name": "r²SCAN with spin–orbit coupling", "program": "dft", "known_error": "In our tests on 11 semiconductors with no atom heavier than tellurium, r²SCAN's split-off energies were typically 5% under the measured ones (in Carrier and Wei, arXiv:cond-mat/0403409), while its gaps are usually too narrow, and its spin splittings have had only one test against measurement (Sakano et al., arXiv:1205.3005)."}, "notes": ["The bands, and so the gap, were made self-consistent with spin–orbit coupling, with no atom moved.", "The crystal has an inversion, which with time reversal keeps every level twofold, so no band's spins are split.", "The remaining notes are on the crystal's structure and ground state.", "The gap in r²SCAN is typically 20 to 30% too narrow, by our tests.", "With spin–orbit coupling a gap in r²SCAN is usually too narrow, so it needn't be nearer the real one than the gap without."], "caution": "The crystal's structure or ground state is in some doubt; see the notes after the results.", "values": {"r²SCAN_gap_without_the_coupling_eV": 3.24, "r²SCAN_gap_with_the_coupling_eV": 2.92, "valence_top_at": "Γ", "conduction_bottom_at": "Γ", "valence_spin_splitting_meV": 0, "valence_spin_splitting_coefficient_α_eV_Å": 0, "conduction_spin_splitting_meV": 0, "conduction_spin_splitting_coefficient_α_eV_Å": 0}, "measured": ["Measured: band gap 3.4 eV (perovskite, optical measurement)."], "structure": {"cell": {"a": 5.87, "b": 11.733, "c": 8.186}, "sites": [["Pb", "4g", 0.2061, 0.1301, 0], ["Pb", "4h", 0.1999, 0.1243, 0.5], ["Hf", "8i", 0.2413, 0.3761, 0.2504], ["O", "4e", 0, 0, 0.2928], ["O", "4f", 0, 0.5, 0.2685], ["O", "4g", 0.2039, 0.9018, 0], ["O", "4h", 0.2273, 0.8465, 0.5], ["O", "8i", 0.0285, 0.2394, 0.2221]], "relaxed_in": "r²SCAN", "starting_structure": "a measured one from the Crystallography Open Database"}, "ground_state": {"method": "r²SCAN", "program": "dft", "energy_above_hull_meV_per_atom": 19, "magnetic_order": "none"}, "notes_on_the_results": {"notes": ["Without the coupling, neither edge is a threefold level that lies clear of the other bands, so no split-off energy is given.", "The remaining notes are on the crystal's structure and ground state.", "The ground state's band edges weren't searched for again with spin–orbit coupling, so its gap with that may be too wide."]}, "run_times": {"this_property": ["r²SCAN+SOC single point with band energies (40 atoms, 16 k-points, with a search for the band edges over many further k-points): 38 s on 16 vCPUs (AMD EPYC)."]}}